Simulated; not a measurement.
{"formula": "FeSi2", "space_group": "Cmce", "property": "point defect", "of": {"defect": "N on Si's site", "site": ["Si", "16g", 0.1282, 0.2265, 0.4506]}, "method": {"name": "DD-RSH-CAM supercell at one k-point, with the atoms relaxed from where r²SCAN left them after a search in PBEsol, and corrected for its size, with r²SCAN's changes of energy in a larger supercell of 144 atoms", "program": "VASP 6.6.1, with our DFT code for the band gap and the permittivities, and pydefect 0.10.1 for the correction", "known_error": "Seventeen donors' levels were 0.19 eV from measured ones on average, but the six deeper than 0.1 eV were 0.4 off and the worst 1.7; those tests had no larger supercell and no relaxation in the hybrid."}, "notes": ["An element's sites are numbered in the order in which the structure lists them.", "The remaining notes are on the crystal's structure and ground state.", "In an intermetallic compound, boride, carbide or silicide of a transition metal, the gap in r²SCAN can be too wide as well as too narrow."], "caution": "Some of these results are doubtful; see the notes after them.", "structure": {"cell": {"a": 9.815, "b": 7.704, "c": 7.755}, "sites": [["Fe", "8d", 0.2168, 0, 0], ["Fe", "8f", 0, 0.1932, 0.1878], ["Si", "16g", 0.1267, 0.0444, 0.727], ["Si", "16g", 0.1282, 0.2265, 0.4506]], "relaxed_in": "r²SCAN", "starting_structure": "a measured one from the Crystallography Open Database"}, "values": {"stable_charges": null, "transition_levels": null}, "ground_state": {"method": "r²SCAN", "program": "our DFT code", "energy_above_hull_meV_per_atom": 0, "magnetic_order": "none"}, "notes_on_the_results": {"notes": ["Charges from +1 to −3 were calculated, in a supercell of 72 atoms whose images lie 9.8 Å apart. There, at one mean-value k-point, away from Γ, VASP relaxed 88 defect structures with PBEsol, and then, with r²SCAN, the best at each charge that the defect held. A relaxation stops, often at its first step in the second functional, once it is predicted to gain under 4 meV more in the first or 8 meV in the second, and that gain is counted. One that runs out of steps may have up to 50 meV left. The size correction (after Kumagai and Oba) uses a static permittivity of 38 to 40 by axis. Each of two sites of Si had its own search through the charges. The numbers here are for the site Si2, on which the defect costs least in r²SCAN, to within 0.05 eV, at a charge of 0.", "VASP then relaxed the perfect cell and five of the defect's structures in DD-RSH-CAM, on the same lattice. The perfect cell's atoms moved by up to 0.04 Å, which gained 0.20 eV, and the defect's structures were given the same moves beforehand. The valence-band top is the perfect cell's highest level, moved by r²SCAN's step from its k-point to the true top. The gap of 1.50 eV is DD-RSH-CAM's by our DFT code on r²SCAN's structure, plus the 0.03 eV by which relaxing widened it at the cell's k-point. DD-RSH-CAM's share of exact exchange falls from 100% at short range to 5% at long range, which is the inverse of the crystal's electronic permittivity, and is half way between at 0.3 Å. Where a band edge is made of d levels whose shell isn't full, DD-RSH-CAM's gap can be far too wide: by 1 to 3 eV in the monoxides from MnO to NiO (Liu et al., 2020, J. Phys.: Condens. Matter 32, 015502). In our tests it is 0.7 eV too wide in TiO₂, whose shell is empty, and in LiCoO₂, whose cobalt has no moment, it is 6.5 eV where HSE06 gives 4.2.", "With r²SCAN, VASP also relaxed the states that are stable or nearly so in a larger supercell, of 144 atoms whose images lie 12.5 Å apart, and corrected them likewise. That changed their energies by 0.00 eV at +1, −0.01 eV at 0, −0.03 eV at −1 and −0.08 eV at −3. DD-RSH-CAM wasn't run in that cell, and its energies at those charges are given the same changes.", "Its levels in DD-RSH-CAM aren't settled, since not every run finished soundly.", "Counting from the valence-band top, the study from r²SCAN's energies, in HSE06's gap of 1.6 eV, has (+1/0) at 0.37 eV; (0/−1) at 0.68 eV; (−1/−3) unsettled at 0.98 eV. That puts (+1/0) 1.23 eV and (0/−1) 0.92 eV below HSE06's conduction-band bottom.", "These further numbers aren't settled. DD-RSH-CAM has only a state at a charge of −3, and so no level."]}, "run_times": {"this_property": ["Our DFT code, r²SCAN DFPT permittivity and Born charges with their ground state (24 atoms, 72 k-points, further k-points of its own for the field's response): 58 s on 16 vCPUs (AMD EPYC).", "Our DFT code, RPA@r²SCAN dielectric matrix at one q-point with its ground state (24 atoms, 2 k-points, 1,223 empty bands, 150 eV screening cutoff): 47 s on 16 vCPUs (AMD EPYC).", "Our DFT code, DD-RSH-CAM single point (24 atoms, 64 k-points): 4.8 min on 16 vCPUs (AMD EPYC).", "Our DFT code, DD-RSH-CAM's screened stand-in single point with band energies (24 atoms, 64 k-points, bands at 4 k-points): 4.9 min on 16 vCPUs (AMD EPYC).", "Our DFT code, r²SCAN single point (24 atoms, 36 k-points): 13 s on 4 vCPUs (AMD EPYC).", "Our DFT code, HSE06 single point with band energies (24 atoms, 64 k-points, bands at 4 k-points): 3.9 min on 16 vCPUs (AMD EPYC).", "Our DFT code, r²SCAN single point with band energies (24 atoms, 64 k-points, bands at 4 k-points): 18 s on 4 vCPUs (AMD EPYC).", "Our DFT code, r²SCAN DFPT Γ-point phonons, permittivity and Born charges with their ground state (24 atoms, 72 k-points, further k-points of its own for the field's response): 91 s on 16 vCPUs (AMD EPYC).", "pydefect, finite-size charge corrections, 92 runs: 1 to 4 s each on 4 vCPUs, summing to 3.4 min.", "Its runs, timed or not, include those on the perfect crystal, and the semilocal search for the defect's structures."]}}